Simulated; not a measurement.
{"formula": "Sc2TeSe2", "space_group": "Immm", "property": "vacancy", "of": {"defect": "Te vacancy", "charge": 0}, "method": {"name": "r²SCAN+rVV10 supercell, relaxed in a fixed cell", "program": "dft", "known_error": "In 25 pure metals the vacancy's energy was 0.3 eV from the measured one on average and up to 1.1 eV off, and five vacancies other than O's in compounds with a gap were 0.2 to 1.1 eV too low; no alloy or metallic compound was checked, and of magnetic compounds only two oxides, whose O vacancies were 0.3 and 0.9 eV too high."}, "notes": ["It is in a supercell of 60 atoms that repeats every 10.7 Å.", "In the compound the chemical potential of Te is at most its element's, and wherever it is lower, the vacancy costs less by as much.", "This functional tends to spread electrons that may really be localised, with a distortion and a deep level, and no starting structure was made to localise a single one.", "Only the neutral defect was calculated, though in a crystal with a gap a charged one may cost less.", "The values leave out spin–orbit coupling.", "The remaining notes are on the crystal's structure and ground state.", "Without spin–orbit coupling, a narrow gap in r²SCAN+rVV10 of a compound of Sb, Te, Hg or Tl can be too wide as well as too narrow.", "With spin–orbit coupling a gap in r²SCAN+rVV10 is usually too narrow, so it needn't be nearer the real one than the gap without."], "structure": {"cell": {"a": 3.96, "b": 5.354, "c": 12.522}, "sites": [["Sc", "4i", 0, 0, 0.1687], ["Te", "2b", 0, 0.5, 0.5], ["Se", "4j", 0.5, 0, 0.3142]], "relaxed_in": "r²SCAN+rVV10", "starting_structure": "a calculated one, made by putting other elements into a structure from the Materials Project or the Crystallography Open Database and relaxing it with the learned potential PET-OMat"}, "values": {"formation_energy_with_its_atom_put_in_its_element_eV": 3.24, "the_same_with_no_atom_moved_eV": 3.72, "element_as": "trigonal Te (space group P3_121)", "change_of_net_moment_muB": null}, "ground_state": {"method": "r²SCAN+rVV10", "program": "dft", "energy_above_hull_meV_per_atom": 33, "magnetic_order": "none"}, "notes_on_the_results": {"notes": ["Relaxing moves the nearest atoms: 4 Sc by 0.28 Å outwards.", "It has a moment of 0.97 μB. This cell's electrons don't divide between the spins in whole numbers, as a lone defect's would, so its moment is unsure. The crystal's gap in r²SCAN+rVV10 is 0.90 eV, and the vacancy leaves 2.0 electrons in the conduction band or near it. Electrons or holes crowd the band of so small a cell, and an estimate of that, 0.11 eV, has been taken off the energy. Even so, the vacancy's energy can lie 0.5 eV from a lone one's.", "A learned potential (PET-OMat) gave DFT its first guess, and found no other low minimum by pushing the atoms around this vacancy."]}, "run_times": {"this_property": ["The learned potential PET-OMat, relaxations of a supercell with a vacancy (59 atoms, 1 defect position): 26 s on 16 vCPUs (AMD EPYC).", "r²SCAN+rVV10 relaxation in a fixed cell, 3 runs (8 k-points, 4 steps): from 29 s (60 atoms) to 66 s (59 atoms, spin-polarised) on 16 vCPUs (Intel Xeon), summing to 2.2 min.", "r²SCAN+rVV10 single point, 5 runs (59 atoms, spin-polarised): from 21 s (8 k-points) to 94 s (36 k-points) on 16 vCPUs, summing to 4.4 min.", "r²SCAN+rVV10 single point (5 atoms, 432 k-points): 10 s on 16 vCPUs (Intel Xeon).", "Together these used 1.9 vCPU-hours.", "Its runs, timed or not, include those on the perfect crystal, but not any shared ones behind its element's energy."]}}